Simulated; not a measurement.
{"formula": "Ba3Pt4Sn4", "space_group": "I-43m", "property": "relaxed structure and formation energy", "method": {"name": "r²SCAN", "program": "our DFT code", "known_error": "On alloys and other crystals with few anions or none in our tests, it missed measured formation enthalpies by 0.05 eV per atom and volumes by 1.5% on average. Its competing phases and elements may have used any of our builds. Put on one zero, their energies agreed within 0.13 meV per atom in nine of ten, but about one magnetic run in fifty ended in another state."}, "notes": ["A learned potential took the relaxation's first steps, and DFT finished it. No distortion of lower symmetry was looked for, except any that an order of spins or orbitals brings, so the crystal may be unstable against one.", "The values with spin–orbit coupling rest on a further run, with no atom moved. All the others leave it out. In our tests on six compounds, our DFT code and VASP differed by 0.01 eV per atom on average in the coupling's effect on the formation energy.", "The hull is built from a list of measured and predicted phases of these elements, in the same method. Most of those were relaxed by a learned potential and then loosely by DFT, which in a few left the potential's cell as it was.", "In our tests the cohesive energies of 22 transition metals missed by 0.4 eV per atom on average, and a compound carries its elements' errors in proportion.", "The states at the Fermi level are averaged over about 0.1 eV.", "The formation energy is relative to bcc Ba, fcc Pt and grey Sn.", "Our list of phases has no other structure of this formula, so none was compared.", "r²SCAN puts grey tin, the reference for Sn, about 0.1 eV per atom too far below white tin, the metal (against the real difference in Mehl et al., arXiv:2010.07168). So a metal's formation energy can be about 0.1 eV too high for each Sn atom, as our fit to measured intermetallics also finds, with a wide scatter. That changes its energy above the hull only where elemental Sn is a competing phase."], "values": {"formation_energy_eV_per_atom": -0.822, "energy_above_hull_meV_per_atom": 98, "cohesive_energy_eV_per_atom": 4.63, "band_gap_eV": 0.0, "states_at_fermi_level_per_eV_per_atom": 0.74, "unenhanced_sommerfeld_coefficient_mJ_per_K2_per_mol_of_atoms": 1.74, "density_g_per_cm3": 9.18, "volume_Å3_per_atom": 27.42, "magnetic_order": "none", "formation_energy_with_spin_orbit_eV_per_atom": -0.798, "band_gap_with_spin_orbit_eV": 0.0, "states_at_fermi_level_with_spin_orbit_per_eV_per_atom": 0.67, "dimensions_of_bonding": 3, "is_polar": false, "nearest_neighbours_Å": {"Pt–Sn": 2.62, "Ba–Pt": 3.45}, "neighbours": {"Ba": "8 Pt (4 at 3.45 and 4 at 4.16 Å), 4 Sn at 3.46 Å and 4 Ba at 4.22 Å", "Pt": "4 Sn (1 at 2.62 and 3 at 2.73 Å), 6 Ba (3 at 3.45 and 3 at 4.16 Å) and 3 Pt at 4.17 Å", "Sn": "4 Pt (1 at 2.62 and 3 at 2.73 Å) and 3 Ba at 3.46 Å"}, "shortest_distances_of_other_pairs_Å": {"Sn–Sn": 3.51}, "lowest_mixture_of_other_formulas": [{"formula": "BaPtSn", "space_group": "P2_13", "share_of_atoms": 0.545, "formation_energy_eV_per_atom": -0.963, "structure_is_by_analogy": true}, {"formula": "BaPt2Sn2", "space_group": "P2_1/m", "share_of_atoms": 0.455, "formation_energy_eV_per_atom": -0.869, "structure_is_from": "OQMD"}], "energy_above_that_mixture_meV_per_atom": 98}, "structure": {"cell": {"a": 8.449}, "sites": [["Ba", "6b", 0, 0.5, 0.5], ["Pt", "8c", 0.1743, 0.1743, 0.1743], ["Sn", "8c", 0.3531, 0.3531, 0.3531]], "relaxed_in": "r²SCAN", "before_relaxation": {"source": "a calculated one from the Alexandria database", "space_group": "I-43m", "cell": {"a": 8.52}, "sites": [["Ba", "6b", 0, 0.5, 0.5], ["Pt", "8c", 0.174, 0.174, 0.174], ["Sn", "8c", 0.3529, 0.3529, 0.3529]]}}, "notes_on_the_results": {"notes": ["No lower state came from starting with parallel spins."]}, "run_times": {"relaxation_and_ground_state": ["The learned potential PET-MAD, first guess at the structure, which DFT may not use (11 atoms): 10 s on 4 vCPUs (AMD EPYC).", "Our DFT code, r²SCAN single point, 5 runs (11 atoms): from 6 s (5×5×5 k-mesh, light settings) to 10 s (7×7×7 k-mesh) on 4 vCPUs (AMD EPYC), summing to 41 s.", "Our DFT code, r²SCAN relaxation (11 atoms, 5×5×5 k-mesh, 5 steps): 11 s on 4 vCPUs (AMD EPYC).", "Our DFT code, r²SCAN single point with band energies (11 atoms, 6×6×6 k-mesh, bands at 47 k-points): 15 s on 4 vCPUs (AMD EPYC).", "Our DFT code, r²SCAN single point with density of states (11 atoms, 4×4×4 k-mesh, 8×8×8 k-mesh for the density of states): 11 s on 4 vCPUs (AMD EPYC).", "Our DFT code, r²SCAN+SOC single point with density of states (11 atoms, 4×4×4 k-mesh, 8×8×8 k-mesh for the density of states): 14 s on 16 vCPUs (AMD EPYC).", "Together these used 9.6 vCPU-minutes."]}}